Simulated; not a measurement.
{"formula": "SrCaNi2In4", "space_group": "Amm2", "property": "electron–phonon coupling and superconductivity", "method": {"name": "Harmonic phonons and their coupling to the electrons by linear response in r²SCAN, without spin–orbit coupling, and then the isotropic Eliashberg equations, with an assumed μ* of 0.13, the conventional value (arXiv:cond-mat/9604124), which we take at the phonons' root mean square energy", "program": "dft", "known_error": "In our tests on 39 superconductors it gave 0.3 to 5.5 times the measured transition temperature, and typically 1.3 times, on 20 its λ was typically 1.5 times the value inferred from experiment, and a few metals that hardly superconduct, or don't, got transitions of up to 12 K."}, "notes": ["The mesh of phonons stands for a supercell 13 Å wide. The electrons' smearing of 0.4 eV, with which the phonons were calculated, can hide a weak charge-density wave. For the sums over the Fermi surface, the phonons and their coupling were interpolated onto a much denser mesh.", "With an eighth of the points on the mesh for the Fermi surface, λ comes out within 1%. The full mesh's density of states is within 3% of the converged one. The phonons' own mesh wasn't refined. At q = (0, 0.5, 0.5), q = (0.5, 0, 0) and q = (0.5, 0, 1) in the reciprocal axes of the cell that is given, where a distortion would double the primitive cell, the phonons are merely interpolated, so an instability there could be missed.", "A transition temperature of zero means that none was found down to 0.1 K."], "values": {"electron_phonon_coupling_lambda": 0.29, "lambda_by_the_element_that_moves": {"Sr": 0.04, "Ca": 0.03, "Ni": 0.06, "In": 0.17}, "three_lowest_branches_share_of_lambda_percent": 29, "most_strongly_coupled_share_of_the_zone_that_gives_half_of_lambda_percent": 46, "superconducting_temperature_K": 0.0, "superconducting_temperature_at_other_mu_star_K": {"0.10": 0, "0.16": 0}, "superconducting_temperature_anisotropic_K": 0.0, "sommerfeld_coefficient_with_phonon_enhancement_mJ_per_K2_per_mol_of_formula_units": 11, "states_of_both_spins_at_fermi_level_per_eV_per_atom": 0.44, "plasma_energy_eV": 4.2, "root_mean_square_fermi_speed_1e6_m_per_s": 0.58, "coupling_weighted_logarithmic_mean_phonon_energy_meV": 11, "coupling_weighted_root_mean_square_phonon_energy_meV": 14, "lambda_times_mean_square_phonon_energy_meV2": 53, "phonon_energy_below_which_half_of_lambda_lies_meV": 12, "highest_phonon_energy_meV": 24}, "structure": {"cell": {"a": 7.631, "b": 4.356, "c": 10.75}, "sites": [["Sr", "2a", 0, 0, 0], ["Ca", "2b", 0.5, 0, 0.1122], ["Ni", "2a", 0, 0, 0.277], ["Ni", "2b", 0.5, 0, 0.8368], ["In", "4c", 0.2002, 0, 0.7122], ["In", "4c", 0.3077, 0, 0.3989]], "relaxed_in": "r²SCAN", "starting_structure": "a calculated one from the Open Quantum Materials Database"}, "ground_state": {"method": "r²SCAN", "program": "dft", "energy_above_hull_meV_per_atom": 35, "magnetic_order": "none"}, "run_times": {"this_property": ["r²SCAN single point, 2 runs (8 atoms): 11 s (72 k-points) and 37 s (540 k-points) on 4 vCPUs (Intel Xeon).", "r²SCAN relaxation, 2 runs (8 atoms): 14 s (240 k-points, 5 steps) and 23 s (540 k-points, 4 steps) on 16 vCPUs (Intel Xeon).", "r²SCAN DFPT electron–phonon coupling with its ground state, Boltzmann resistivity and Eliashberg equations (8 atoms, 324 k-points, 12-point q-mesh, 6,144-point fine k- and q-mesh): 70 min on 60 vCPUs (Intel Xeon).", "Together these used 71 vCPU-hours."]}}